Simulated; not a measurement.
{"formula": "Ca2AgAl", "space_group": "P4/mmm", "property": "relaxed structure and formation energy", "method": {"name": "r²SCAN", "program": "dft", "known_error": "On alloys and other crystals with few anions or none in our tests, it missed measured formation enthalpies by 0.05 eV per atom and volumes by 1.5% on average. Its competing phases and elements may have used any of our builds. Put on one zero, their energies agreed within 0.13 meV per atom in nine of ten, but about one magnetic run in fifty ended in another state."}, "notes": ["A learned potential took the relaxation's first steps, and DFT finished it. No distortion of lower symmetry was looked for, except any that an order of spins or orbitals brings, so the crystal may be unstable against one.", "The hull is built from a list of measured and predicted phases of these elements, in the same method. Most of those were relaxed by a learned potential and then loosely by DFT, which in a few left the potential's cell as it was.", "In our tests the cohesive energies of 22 transition metals missed by 0.4 eV per atom on average, and a compound carries its elements' errors in proportion.", "The states at the Fermi level are averaged over about 0.1 eV.", "The formation energy is relative to fcc Ca, fcc Ag and fcc Al.", "Our list of phases has no other structure of this formula, so none was compared."], "values": {"formation_energy_eV_per_atom": -0.234, "energy_above_hull_meV_per_atom": 70, "cohesive_energy_eV_per_atom": 2.89, "band_gap_eV": 0.0, "states_at_fermi_level_per_eV_per_atom": 0.6, "unenhanced_sommerfeld_coefficient_mJ_per_K2_per_mol_of_atoms": 1.41, "density_g_per_cm3": 3.52, "volume_Å3_per_atom": 25.38, "magnetic_order": "none", "dimensions_of_bonding": 3, "is_polar": false, "nearest_neighbours_Å": {"Ca–Ag": 3.18, "Ca–Al": 3.25}, "neighbours": {"Ca": "4 Ag at 3.18 Å, 4 Al at 3.25 Å and 4 Ca at 3.58 Å", "Ag": "8 Ca at 3.18 Å and 4 Ag at 3.58 Å", "Al": "8 Ca at 3.25 Å"}, "shortest_distances_of_other_pairs_Å": {"Al–Al": 3.58, "Ag–Al": 3.96}, "lowest_mixture_of_other_formulas": [{"formula": "Ca5Ag3", "space_group": "I4/mcm", "share_of_atoms": 0.571, "formation_energy_eV_per_atom": -0.257, "structure_is_from": "the Materials Project"}, {"formula": "CaAl2", "space_group": "Fd-3m", "share_of_atoms": 0.214, "formation_energy_eV_per_atom": -0.363, "structure_is_from": "the Materials Project"}, {"formula": "Ca2AgAl3", "space_group": "P6_3/mmc", "share_of_atoms": 0.214, "formation_energy_eV_per_atom": -0.367, "structure_is_from": "Alexandria"}], "energy_above_that_mixture_meV_per_atom": 70}, "structure": {"cell": {"a": 3.581, "c": 7.916}, "sites": [["Ca", "2g", 0, 0, 0.2436], ["Ag", "1c", 0.5, 0.5, 0], ["Al", "1d", 0.5, 0.5, 0.5]], "relaxed_in": "r²SCAN", "before_relaxation": {"source": "a calculated one from the Alexandria database", "space_group": "P4/mmm", "cell": {"a": 3.714, "c": 7.429}, "sites": [["Ca", "2g", 0, 0, 0.2498], ["Ag", "1c", 0.5, 0.5, 0], ["Al", "1d", 0.5, 0.5, 0.5]]}}, "notes_on_the_results": {"notes": ["No lower state came from starting with parallel or opposed spins."]}, "run_times": {"relaxation_and_ground_state": ["The learned potential PET-MAD, first guess at the structure, which DFT may not use (4 atoms): 10 s on 4 vCPUs (AMD EPYC).", "r²SCAN single point, 11 runs: from 7 s (4 atoms, 294 k-points, light settings) to 29 s (8 atoms, 192 k-points, spin-polarised, light settings) on 4 vCPUs (Intel Xeon), summing to 2.6 min.", "r²SCAN relaxation (4 atoms, 384 k-points, 4 steps): 15 s on 4 vCPUs (Intel Xeon).", "r²SCAN relaxation (4 atoms, 1,944 k-points, 8 steps): 8 s on 16 vCPUs (AMD EPYC).", "r²SCAN single point with band energies (4 atoms, 432 k-points, bands at 205 k-points): 22 s on 4 vCPUs (Intel Xeon).", "Together these used 16 vCPU-minutes."]}}